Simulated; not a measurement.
{"material": "Fm-3m LaBi(100) on I4/mmm NbPd₃(101)", "family": "joints between two conductors", "design": {"substrate": "NbPd3", "film": "LaBi", "fit": 1}, "method": "One abrupt interface between two stoichiometric slabs in vacuum, at 0 K, with the film strained to the substrate. Indices are on the axes of each space group's standard setting. Each crystal was relaxed beforehand in r²SCAN+rVV10 in VASP. The learned potential PET-MAD ranked its faces and endings, and with D3 chose the arrangement, and but for magnetic metals and some other magnets set the film's thinning and inner displacements and each slab's far face, which DFT holds as they are. r²SCAN+rVV10 in our DFT code (PAW, 480 eV, dipole correction) relaxed up to 6 Å on each side of the interface, and the same atoms of each slab alone, for up to three pairs of endings. The values are those of the pair with the highest work of separation less the cost of its two cuts, which is the potential's less what the bare slabs gain in DFT.", "check_against_measurements": {"summary": "The works were compared with published values for 30 pairs. The 6 pairs of solid elements, whose values rest on estimated surface energies, were 0.27 J/m² off (root mean square), but the 24 of a metal on a carbide, nitride or boride, mostly measured as liquid drops and then raised by 28% (the median by which the solid metals' calculated surface energies exceed their liquids' measured surface tensions), were 1.3 J/m² too high on average, and their differences hardly beat predicting none (1.15 against 1.26 J/m²). The work functions of 41 faces, nearly all of elements, were 0.31 eV off, and 0.11 eV too low on average. Works between other compounds, and the distance, are unchecked. About a fifth of the library was added after this comparison: most of its magnets, ordered alloys and semimetals, every crystal of over 24 atoms, and those with Pr, Nd or a noble gas.", "properties": {"work of separation": {"bar": "missed, with an error in a change of 1.18 J/m², against a bar of 0.45 and 1.44 for predicting no change", "least_change_taken_as_resolved": "1.45 J/m²"}, "contact potential": {"bar": "missed, with an error in a change of 0.41 eV, against a bar of 0.30 and 0.82 for predicting no change", "least_change_taken_as_resolved": "0.45 eV"}}}, "warnings": ["Nothing tests how far the two crystals would react in time, or whether this interface could be grown. Other faces, endings or oxygen contents can give very different values."], "caution": "Some of these results are doubtful; see the notes after them.", "substrate": {"formula": "NbPd3", "space_group": "I4/mmm", "lattice_lengths_A": [3.896, 3.896, 7.995], "face": "(101)", "cells_in_the_ending": 1, "outer_planes_before_relaxing": "Pd, Nb at 0.9 Å, Pd at 1.8 Å, Pd at 2.6 Å", "on_the_relaxed_bare_face": "each element's outermost atom lies at a depth of 0.0 Å for Pd and 0.9 Å for Nb", "bare_work_function_eV": 4.6}, "film": {"formula": "LaBi", "space_group": "Fm-3m", "lattice_lengths_A": [6.63, 6.63, 6.63], "face": "(100)", "cells_in_the_ending": 1, "outer_planes_before_relaxing": "LaBi, LaBi at 3.3 Å", "on_the_relaxed_bare_face": "each element's outermost atom lies at a depth of 0.0 Å for Bi and 0.2 Å for La", "note": "The lattice lengths are the unstrained crystal's, and the bare levels the strained film's.", "bare_work_function_eV": 3.86}, "fit": "6 cells of LaBi(100) on 8 of NbPd₃(101), with [01-3] along [15-1], in 138.6 Å² and 176 atoms; the film is strained by +4.6% and +0.5% in the plane and −0.5% along its normal", "values": {"work_of_separation_J_per_m2": 2.23, "shortest_distance_across_A": 2.71, "contact_potential_eV": -0.74}, "standard_errors": {"contact_potential_eV": 0.14}, "definitions": {"work_of_separation_J_per_m2": "The energy to part the interface into two relaxed slabs, with the film still strained.", "shortest_distance_across_A": "The shortest distance between an atom of the substrate and one of the film.", "contact_potential_eV": "The film's work function less the substrate's, on the bare faces that join.", "standard_errors": "Rough allowances for tied endings, a field in a slab, charge in r²SCAN's bands or a semimetal's gap on the k-mesh. They aren't statistical, and leave out the method's own error."}, "search": ["the learned potential PET-MAD, with D3's dispersion, relaxed 30 placings of 3 pairs of endings, and has a work of separation of 2.42 J/m² for this one", "NbPd₃ ends, before relaxing and in one cell of its face, in Pd, Nb at 0.9 Å, Pd at 1.8 Å, Pd at 2.6 Å", "LaBi ends, before relaxing and in one cell of its face, in LaBi, LaBi at 3.3 Å"], "other_endings": ["in the same DFT with NbPd₃ ending in Pd, Pd at 0.9 Å, Nb at 1.8 Å, Pd at 2.6 Å, which ranks 0.09 J/m² behind: contact potential −0.78 eV and work of separation 2.15 J/m², with a bare work function of 4.63 eV for NbPd₃ and Bi–Pd nearest across (its joined cell's furthest atom, of Bi, moved 0.88 Å)", "in the same DFT with NbPd₃ ending in Nb, Pd at 0.9 Å, Pd at 1.8 Å, Pd at 2.6 Å, which ranks 0.52 J/m² behind: contact potential +0.28 eV and work of separation 1.91 J/m², with a bare work function of 3.58 eV for NbPd₃ and La–Nb nearest across (its joined cell's furthest atom, of Bi, moved 0.52 Å)"], "bonding": "shortest distance across 2.71 Å (Bi–Pd, the film's atom first); contacts within 1.17 times their covalent radii and 0.7 Å of both atoms' shortest: Bi–Pd 7.2 per nm² at 2.71–3.14 Å, La–Pd 6.5 per nm² at 2.72–3.36 Å, Bi–Nb 4.3 per nm² at 3.02–3.32 Å, La–Nb 3.6 per nm² at 3.35–3.51 Å", "structure": {"cell_A": [[9.741, -4.447, 0.0], [1.948, 13.341, 0.0], [0.0, 0.0, 38.4]], "symbols": "Pd Pd Nb Pd Pd Pd Nb Pd Pd Pd Nb Pd Pd Pd Nb Pd Pd Pd Nb Pd Pd Pd Nb Pd Pd Pd Nb Pd Pd Pd Nb Pd Pd Pd Nb Pd Pd Pd Nb Pd Pd Pd Nb Pd Pd Pd Nb Pd Pd Pd Nb Pd Pd Pd Nb Pd Pd Pd Nb Pd Pd Pd Nb Pd Pd Pd Nb Pd Pd Pd Nb Pd Pd Pd Nb Pd Pd Pd Nb Pd Pd Pd Nb Pd Pd Pd Nb Pd Pd Pd Nb Pd Pd Pd Nb Pd Pd Pd Nb Pd Pd Pd Nb Pd Pd Pd Nb Pd Pd Pd Nb Pd Pd Pd Nb Pd Pd Pd Nb Pd Pd Pd Nb Pd Pd Pd Nb Pd La Bi La Bi La Bi La Bi La Bi La Bi La Bi La Bi La Bi La Bi La Bi La Bi La Bi La Bi La Bi La Bi La Bi La Bi La Bi La Bi La Bi La Bi La Bi La Bi", "substrate_atoms": 128, "positions_from_the_learned_potential_A": [[1.95, 2.96, 6.74], [3.9, 1.12, 7.59], [3.9, 3.8, 8.35], [1.95, 1.98, 9.32], [3.89, 0.2, 10.18], [3.9, 2.85, 11.02], [1.95, 1.03, 11.89], [1.95, 3.68, 12.77], [3.9, 1.89, 13.64], [1.94, 0.07, 14.51], [1.91, 2.71, 15.36], [3.87, 0.92, 16.23], [3.83, 3.55, 17.11], [1.92, 1.78, 18.08], [2.08, 13.26, 18.94], [3.9, 2.62, 19.7], [3.89, 7.41, 6.74], [5.84, 5.57, 7.59], [5.85, 8.25, 8.35], [3.9, 6.43, 9.32], [5.84, 4.64, 10.18], [5.84, 7.3, 11.02], [3.9, 5.48, 11.89], [3.9, 8.13, 12.77], [5.84, 6.33, 13.64], [3.88, 4.52, 14.51], [3.86, 7.16, 15.35], [5.84, 5.36, 16.21], [5.85, 8.01, 17.03], [3.88, 6.2, 17.98], [1.95, 4.5, 18.92], [5.84, 7.02, 19.62], [3.89, -1.49, 6.74], [7.79, 10.01, 7.59], [5.85, -0.65, 8.35], [5.84, 10.87, 9.32], [7.79, 9.09, 10.18], [5.84, -1.6, 11.02], [5.84, 9.93, 11.89], [3.9, -0.76, 12.77], [5.84, -2.56, 13.64], [5.85, 8.98, 14.49], [3.91, -1.74, 15.35], [7.83, 9.8, 16.23], [5.88, -0.92, 17.15], [5.9, 10.67, 17.96], [4.0, 8.85, 18.74], [5.86, -1.88, 19.76], [5.84, 2.96, 6.74], [7.79, 1.12, 7.59], [7.8, 3.8, 8.35], [5.84, 1.98, 9.32], [7.79, 0.2, 10.18], [7.79, 2.85, 11.02], [5.84, 1.03, 11.89], [5.84, 3.68, 12.77], [7.79, 1.89, 13.64], [5.85, 0.07, 14.52], [5.85, 2.71, 15.36], [7.81, 0.92, 16.26], [7.81, 3.55, 17.12], [5.83, 1.73, 17.96], [3.89, 0.02, 18.71], [7.61, 2.76, 19.71], [7.79, 7.41, 6.74], [9.74, 5.57, 7.59], [9.74, 8.25, 8.35], [7.79, 6.43, 9.32], [9.74, 4.64, 10.18], [9.74, 7.3, 11.02], [7.79, 5.48, 11.89], [7.79, 8.13, 12.77], [9.74, 6.33, 13.64], [7.8, 4.52, 14.51], [7.83, 7.16, 15.36], [9.76, 5.37, 16.28], [9.81, 8.0, 17.15], [7.79, 6.17, 17.99], [5.76, 4.38, 18.65], [9.72, 7.16, 19.67], [7.79, -1.49, 6.74], [9.74, -3.33, 7.59], [9.74, -0.65, 8.35], [7.79, -2.47, 9.32], [9.74, -4.25, 10.18], [9.74, -1.6, 11.02], [7.79, -3.41, 11.89], [7.79, -0.76, 12.77], [9.74, -2.56, 13.64], [9.76, 8.97, 14.52], [7.82, -1.74, 15.4], [9.76, -3.52, 16.28], [9.72, -0.86, 17.18], [7.82, -2.76, 18.08], [7.76, 8.8, 18.72], [9.73, -1.75, 19.75], [9.74, 2.96, 6.74], [1.95, 5.57, 7.59], [1.95, 8.25, 8.35], [9.74, 1.98, 9.32], [1.95, 4.64, 10.18], [1.95, 7.3, 11.02], [9.74, 1.03, 11.89], [9.74, 3.68, 12.77], [1.95, 6.33, 13.64], [9.74, 0.08, 14.52], [9.74, 2.71, 15.38], [1.9, 5.37, 16.29], [1.92, 8.02, 17.11], [9.69, 1.75, 18.16], [7.74, -0.06, 18.86], [2.01, 7.3, 19.65], [1.95, 11.85, 6.74], [3.9, 10.01, 7.59], [1.95, -0.65, 8.35], [1.95, 10.87, 9.32], [3.89, 9.09, 10.18], [3.9, 11.75, 11.02], [1.95, 9.93, 11.89], [1.95, 12.58, 12.77], [3.9, 10.78, 13.64], [1.95, 8.98, 14.51], [1.94, 11.6, 15.38], [3.9, 9.82, 16.24], [3.89, 12.45, 17.15], [2.0, 10.61, 18.12], [9.72, 4.42, 18.9], [4.08, 11.48, 19.74], [1.33, -0.58, 31.51], [1.82, 2.76, 31.66], [9.61, 8.69, 28.4], [1.33, -0.58, 28.32], [3.21, 12.76, 25.11], [9.54, 8.72, 25.05], [9.4, 8.95, 21.79], [2.92, 12.79, 21.83], [2.3, 6.1, 31.51], [2.79, 9.43, 31.66], [8.64, 2.02, 28.4], [2.3, 6.09, 28.32], [2.36, 6.07, 25.09], [8.67, 2.02, 25.04], [9.16, 1.9, 21.77], [2.57, 5.73, 21.77], [5.22, 2.39, 31.51], [5.72, 5.72, 31.66], [1.82, 2.76, 28.4], [5.23, 2.39, 28.32], [5.28, 2.39, 25.1], [1.83, 2.73, 25.08], [1.92, 2.55, 21.83], [5.63, 2.29, 21.74], [8.15, -1.32, 31.51], [8.64, 2.02, 31.66], [4.74, -0.95, 28.4], [8.15, -1.32, 28.32], [8.14, -1.3, 25.09], [4.72, -0.96, 25.1], [4.38, -0.75, 21.93], [7.89, -1.14, 21.69], [6.2, 9.06, 31.51], [4.74, -0.95, 31.66], [2.8, 9.43, 28.4], [6.2, 9.06, 28.32], [6.16, 9.08, 25.07], [2.8, 9.41, 25.02], [2.57, 9.45, 21.73], [5.99, 9.32, 21.19], [9.12, 5.35, 31.51], [9.61, 8.69, 31.66], [5.72, 5.72, 28.4], [9.12, 5.35, 28.32], [9.15, 5.37, 25.06], [5.75, 5.75, 25.11], [5.83, 5.53, 21.92], [9.09, 5.31, 21.69]], "relaxed_positions_A": [[1.95, 2.96, 6.74], [3.9, 1.12, 7.59], [3.9, 3.8, 8.35], [1.95, 1.98, 9.32], [3.89, 0.2, 10.18], [3.9, 2.85, 11.02], [1.95, 1.03, 11.89], [1.95, 3.68, 12.77], [3.9, 1.89, 13.64], [1.94, 0.07, 14.52], [1.92, 2.73, 15.38], [3.86, 0.91, 16.24], [3.82, 3.56, 17.13], [1.92, 1.78, 18.11], [2.04, 13.26, 18.97], [3.89, 2.64, 19.72], [3.89, 7.41, 6.74], [5.84, 5.57, 7.59], [5.85, 8.25, 8.35], [3.9, 6.43, 9.32], [5.84, 4.64, 10.18], [5.84, 7.3, 11.02], [3.9, 5.48, 11.89], [3.9, 8.13, 12.77], [5.84, 6.33, 13.64], [3.88, 4.53, 14.52], [3.86, 7.17, 15.36], [5.83, 5.36, 16.23], [5.85, 8.01, 17.03], [3.87, 6.22, 18.01], [1.97, 4.52, 18.92], [5.83, 7.09, 19.61], [3.89, -1.49, 6.74], [7.79, 10.01, 7.59], [5.85, -0.65, 8.35], [5.84, 10.87, 9.32], [7.79, 9.09, 10.18], [5.84, -1.6, 11.02], [5.84, 9.93, 11.89], [3.9, -0.76, 12.77], [5.84, -2.56, 13.64], [5.85, 8.99, 14.49], [3.9, -1.72, 15.36], [7.83, 9.8, 16.23], [5.9, -0.93, 17.15], [5.89, 10.67, 17.96], [3.93, 8.87, 18.75], [5.85, -1.87, 19.78], [5.84, 2.96, 6.74], [7.79, 1.12, 7.59], [7.8, 3.8, 8.35], [5.84, 1.98, 9.32], [7.79, 0.2, 10.18], [7.79, 2.85, 11.02], [5.84, 1.03, 11.89], [5.84, 3.68, 12.77], [7.79, 1.89, 13.64], [5.85, 0.08, 14.52], [5.84, 2.72, 15.35], [7.81, 0.92, 16.26], [7.81, 3.56, 17.12], [5.82, 1.73, 17.95], [3.89, 0.03, 18.72], [7.6, 2.75, 19.7], [7.79, 7.41, 6.74], [9.74, 5.57, 7.59], [9.74, 8.25, 8.35], [7.79, 6.43, 9.32], [9.74, 4.64, 10.18], [9.74, 7.3, 11.02], [7.79, 5.48, 11.89], [7.79, 8.13, 12.77], [9.74, 6.33, 13.64], [7.8, 4.53, 14.52], [7.82, 7.16, 15.36], [9.75, 5.37, 16.29], [9.81, 7.99, 17.13], [7.78, 6.2, 18.0], [5.77, 4.39, 18.69], [9.72, 7.17, 19.67], [7.79, -1.49, 6.74], [9.74, -3.33, 7.59], [9.74, -0.65, 8.35], [7.79, -2.47, 9.32], [9.74, -4.25, 10.18], [9.74, -1.6, 11.02], [7.79, -3.41, 11.89], [7.79, -0.76, 12.77], [9.74, -2.56, 13.64], [9.76, 8.97, 14.52], [7.82, -1.73, 15.39], [9.76, -3.51, 16.29], [9.74, -0.86, 17.19], [7.83, -2.74, 18.07], [7.82, 8.83, 18.73], [9.74, -1.74, 19.75], [9.74, 2.96, 6.74], [1.95, 5.57, 7.59], [1.95, 8.25, 8.35], [9.74, 1.98, 9.32], [1.95, 4.64, 10.18], [1.95, 7.3, 11.02], [9.74, 1.03, 11.89], [9.74, 3.68, 12.77], [1.95, 6.33, 13.64], [9.74, 0.08, 14.52], [9.74, 2.73, 15.39], [1.9, 5.38, 16.3], [1.89, 8.02, 17.13], [9.68, 1.76, 18.17], [7.74, -0.03, 18.87], [1.96, 7.29, 19.69], [1.95, 11.85, 6.74], [3.9, 10.01, 7.59], [1.95, -0.65, 8.35], [1.95, 10.87, 9.32], [3.89, 9.09, 10.18], [3.9, 11.75, 11.02], [1.95, 9.93, 11.89], [1.95, 12.58, 12.77], [3.9, 10.78, 13.64], [1.94, 8.98, 14.52], [1.94, 11.62, 15.37], [3.88, 9.82, 16.24], [3.88, 12.45, 17.17], [1.98, 10.63, 18.12], [9.68, 4.43, 18.98], [4.1, 11.5, 19.76], [1.34, -0.52, 31.57], [1.83, 2.81, 31.72], [9.62, 8.74, 28.46], [1.34, -0.53, 28.38], [3.22, 12.8, 25.14], [9.56, 8.78, 25.14], [9.42, 8.99, 21.84], [2.96, 12.81, 21.87], [2.31, 6.15, 31.57], [2.8, 9.48, 31.72], [8.65, 2.07, 28.46], [2.31, 6.14, 28.38], [2.37, 6.11, 25.14], [8.68, 2.08, 25.16], [9.13, 2.05, 21.89], [2.56, 5.86, 21.9], [5.23, 2.44, 31.57], [5.73, 5.78, 31.72], [1.83, 2.81, 28.46], [5.23, 2.44, 28.38], [5.29, 2.44, 25.13], [1.84, 2.78, 25.17], [1.9, 2.65, 21.89], [5.62, 2.36, 21.8], [8.16, -1.26, 31.57], [8.65, 2.07, 31.72], [4.75, -0.9, 28.46], [8.16, -1.27, 28.38], [8.16, -1.24, 25.12], [4.74, -0.91, 25.16], [4.39, -0.65, 21.96], [7.91, -1.05, 21.71], [6.21, 9.11, 31.57], [4.75, -0.89, 31.72], [2.81, 9.48, 28.46], [6.21, 9.11, 28.38], [6.18, 9.12, 25.14], [2.83, 9.45, 25.14], [2.62, 9.42, 21.83], [5.99, 9.42, 21.15], [9.13, 5.41, 31.57], [9.62, 8.74, 31.72], [5.73, 5.77, 28.46], [9.13, 5.4, 28.38], [9.15, 5.42, 25.11], [5.76, 5.8, 25.14], [5.86, 5.56, 21.86], [9.17, 5.47, 21.84]], "largest_force_eV_per_A": 0.049}, "notes_on_the_results": {"warnings": ["LaBi has few states at its Fermi level, which its faces, strain or doping can therefore move, and it's calculated without spin–orbit coupling. On this k-mesh its slab shows a gap of 0.27 eV, within which that level is unsure, and the standard errors allow half of it."]}, "run_times": ["structure search with the learned potential PET-MAD and D3 (176 atoms): 272 s on 16 vCPUs (AMD EPYC).", "r²SCAN+rVV10 relaxation of a slab in our DFT code, 8 runs (48 to 176 atoms): 97 to 3,913 s each on 16 vCPUs (Intel Xeon).", "r²SCAN+rVV10 single point of a slab in our DFT code, 3 runs (176 atoms): 521 to 1,020 s each on 60 vCPUs (Intel Xeon).", "r²SCAN+rVV10 single point of a slab in our DFT code, 4 runs (48 to 128 atoms): 30 to 505 s each on 16 vCPUs (AMD EPYC, Intel Xeon)."]}